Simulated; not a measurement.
{"material": "amorphous SiO₂/largely crystalline HfO₂ with an oxide layer of 50% Al and 50% Lu", "family": "dipole layers between amorphous silica and largely crystalline hafnia", "design": {"dopant": "Al", "codopant": "Lu", "share": 50}, "added_cations_1e14_per_cm2": {"Al": 3.63, "Lu": 3.63}, "method": "Learned potentials made this structure. NEP89 quenched the two films, and PET-MAD relaxed them, and then, with every mass set to 25 u, melted the middle of the stack at 5000 K, held it at 3200 K for 4.5 ps, cooled it to 1400 K in 9 ps and then to 100 K, and relaxed it. r²SCAN at 500 eV (PAW, Γ point, dipole correction) then relaxed it for up to 12 steps, towards 0.12 eV/Å. Atoms tagged 0 stayed where the potentials put them, and those tagged 2 moved as one body. The undoped stacks' and crystalline oxides' values were calculated beforehand in the DFT code, with the same PAW files. A threshold shift is the vacuum step of a blank, which is the same stack with a layer of HfO₂, less this stack's.", "check_against_measurements": "This method missed its check: for six elements, differences between mean shifts were 0.32 V off, where 0.25 was allowed and predicting no change gives 0.44. That supports a large change's direction, and not its size. The other quantities are unchecked. Measured with Al alone, in other stacks: +40 mV for each 10¹⁴/cm² (Suarez-Segovia et al., IEEE Electron Device Letters), and +0.12 V for 0.56 nm of its oxide (Zheng et al., IEEE Transactions on Electron Devices, 2022). No measured shift was compared for Lu.", "limits": "There is no silicon channel, gate metal or fixed charge, and the layer was put at the interface by hand. The potentials have no explicit long-range electrostatics. PET-MAD's energies favour large dipoles more than r²SCAN's do, so it probably exaggerates differences between layers. The slab's free faces can set its gap. The melt's height is fixed by an assumed volume for each oxide, which the added thickness mostly repeats.", "note": "This is one small glass. Its step scatters from glass to glass by 0.6 to 1.2 V, depending on the layer, so only the mean of many is a prediction. A state's shares are as the DFT code divides it among the atoms, and another division would give other shares.", "zero_of_the_shifts": "The blank only adds HfO₂ to HfO₂, which should shift nothing, yet its vacuum step lies 0.26 ± 0.05 V from that of the stack with no layer, for an unknown cause. So the zero of these shifts is unsure by about that much, and those from the blank were mostly more negative than the measured ones. This layer's mean shift is negative from the blank and positive from the stack with no layer, so the calculation doesn't show which way it moves a threshold.", "threshold_shift_of_all_cells_V": {"mean": -0.135, "standard_error": 0.084, "cells": 128, "mean_from_the_stack_with_no_layer": 0.13}, "r2SCAN": {"vacuum_step_hafnia_less_silica_eV": -2.142, "slab_gap_eV": 3.877, "highest_filled_state_shares": {"O": 0.88, "Si": 0.03, "Hf": 0.0, "Al": 0.0, "Lu": 0.08}, "lowest_empty_state_shares": {"O": 0.39, "Si": 0.0, "Hf": 0.61, "Al": 0.0, "Lu": 0.0}, "threshold_shift_V": 0.598, "largest_force_left_eV_per_angstrom": 0.113, "dopants": {"Al": {"effective_coordination_number": 4.14, "oxygen_bond_angstrom": 1.795, "share_of_its_oxygens_on_Si": 0.5, "share_of_its_oxygens_on_Hf": 0.56}, "Lu": {"effective_coordination_number": 4.14, "oxygen_bond_angstrom": 2.138, "share_of_its_oxygens_on_Si": 0.76, "share_of_its_oxygens_on_Hf": 0.35}}, "Si_O_Si_bridges": 38, "oxygens_on_one_Si": 20, "O_O_bonds": 0}, "structure_from_the_learned_potentials": {"cell_angstrom": [10.5, 10.5, 29.0], "elements": "O Si Si Si O O O Si O O O O O O O Si O O Si Si O O Si O O Si O O Si O Si O Si O Si O O O Si O O O O O Si Si O O O Si O O O O Si O O Si O O O O O Si O Si O Si Si Si O O O O O Hf O Hf O O Hf Hf Hf Hf Hf O O O Hf O O O O Hf O Hf O O O O O O O O O O O O O Hf O Hf Hf O Hf Hf O O O O Hf Hf O O O Hf O O Hf O Hf Hf Hf O O O Hf O O O O Hf O O Al O Lu O Al Lu Lu O O Al O Al O O O Lu O O O O", "tags": "11101010011010101100010010001110100001111110111101101010100001010011101011112111111121212122222122121222122212212221111121112221112222112212212111111111111111111111", "positions_angstrom": [[9.909, 6.928, 11.045], [5.631, 9.554, 10.187], [2.755, 8.504, 11.17], [6.634, 8.382, 7.622], [4.177, 8.779, 10.383], [3.826, 2.789, 8.937], [5.224, 0.557, 9.728], [9.465, 2.589, 8.39], [0.504, 2.255, 7.926], [5.902, 6.091, 13.777], [1.52, 8.333, 10.121], [0.215, 10.23, 7.884], [6.36, 9.505, 11.59], [9.564, 5.928, 6.203], [2.342, 9.898, 12.087], [0.152, 10.073, 6.248], [9.887, 3.487, 12.441], [7.326, 3.891, 13.864], [8.408, 1.641, 5.953], [4.251, 2.934, 7.398], [5.741, 6.997, 7.624], [3.503, 1.732, 11.327], [5.97, 5.375, 7.545], [7.142, 5.053, 6.482], [8.446, 6.358, 13.157], [5.689, 0.572, 6.216], [8.088, 7.968, 7.079], [10.138, 7.206, 8.513], [2.099, 0.958, 11.546], [2.834, 7.15, 12.093], [7.207, 5.349, 13.133], [8.391, 1.663, 7.588], [4.574, 1.955, 10.132], [6.766, 9.087, 9.065], [2.854, 0.858, 6.261], [1.548, 0.157, 5.589], [4.211, 0.313, 5.546], [1.324, 0.898, 10.13], [0.524, 7.017, 9.87], [7.877, 0.888, 12.647], [6.939, 4.935, 11.557], [8.846, 8.931, 12.314], [3.6, 5.293, 15.012], [4.683, 4.481, 7.098], [9.493, 7.466, 12.514], [5.766, 4.546, 10.468], [4.308, 5.086, 10.8], [9.163, 2.332, 9.925], [3.076, 2.492, 6.336], [9.448, 8.644, 16.702], [5.81, 2.893, 10.684], [6.43, 4.784, 8.981], [1.525, 5.753, 9.988], [9.149, 4.119, 7.994], [0.798, 3.365, 13.118], [2.651, 0.53, 7.871], [8.607, 4.507, 16.318], [9.586, 7.378, 6.98], [9.504, 0.503, 5.555], [8.792, 3.213, 5.555], [6.974, 1.133, 5.365], [3.182, 8.115, 17.687], [6.045, 9.573, 6.71], [3.607, 8.674, 16.172], [5.433, 1.809, 7.252], [8.686, 4.574, 6.5], [1.362, 1.732, 12.814], [7.526, 9.823, 12.697], [5.017, 6.101, 15.101], [1.196, 0.878, 8.505], [8.566, 7.319, 16.459], [10.424, 8.464, 6.082], [8.547, 2.993, 19.741], [0.474, 3.206, 17.629], [1.59, 2.642, 19.928], [7.096, 3.058, 15.737], [10.257, 1.302, 21.82], [3.3, 3.997, 19.501], [4.948, 8.051, 19.929], [4.983, 5.211, 19.812], [4.924, 1.34, 17.362], [10.459, 3.926, 19.46], [10.077, 9.555, 19.561], [6.913, 9.123, 19.491], [6.757, 5.081, 23.209], [1.607, 5.157, 19.616], [5.008, 9.033, 23.573], [4.978, 2.692, 19.959], [5.008, 7.665, 22.103], [5.634, 5.324, 16.414], [3.252, 3.831, 21.623], [6.756, 6.549, 21.814], [10.26, 3.83, 21.626], [10.256, 5.08, 23.211], [3.254, 1.301, 21.817], [8.153, 1.169, 18.013], [5.004, 3.784, 23.573], [1.509, 9.03, 23.575], [4.472, 10.049, 16.228], [10.256, 6.549, 21.818], [6.209, 0.328, 18.603], [1.509, 3.783, 23.585], [1.506, 0.972, 23.635], [8.506, 0.976, 23.634], [1.44, 10.383, 19.685], [8.503, 6.228, 23.632], [6.764, 3.828, 21.625], [5.008, 0.974, 23.627], [3.338, 2.895, 17.693], [5.007, 2.415, 22.102], [6.764, 9.078, 21.62], [1.586, 1.34, 18.061], [1.506, 7.664, 22.1], [1.505, 6.226, 23.632], [8.507, 7.667, 22.101], [1.316, 6.59, 18.146], [6.702, 1.005, 16.202], [7.111, 5.614, 18.54], [10.146, 0.777, 18.31], [1.614, 7.834, 19.919], [10.257, 10.327, 23.206], [3.079, 9.218, 19.541], [8.362, 0.109, 19.874], [3.485, 0.408, 18.492], [3.258, 6.55, 21.818], [6.759, 10.33, 23.205], [10.259, 9.079, 21.619], [8.329, 9.635, 17.461], [6.624, 3.898, 19.564], [8.557, 8.027, 19.962], [1.506, 2.417, 22.109], [8.509, 2.419, 22.107], [3.256, 10.326, 23.204], [8.512, 3.784, 23.584], [6.275, 8.114, 17.821], [6.675, 2.835, 17.843], [3.256, 5.079, 23.209], [6.76, 1.301, 21.815], [2.433, 8.493, 15.096], [5.008, 6.226, 23.635], [8.51, 9.033, 23.576], [5.205, 6.532, 18.304], [3.256, 9.078, 21.618], [1.059, 6.134, 16.296], [3.943, 4.189, 16.473], [9.932, 9.416, 15.416], [1.121, 10.099, 14.553], [0.664, 3.605, 14.736], [2.664, 5.513, 11.288], [6.591, 9.341, 16.01], [8.18, 2.658, 11.672], [0.281, 7.588, 13.464], [0.087, 8.374, 17.865], [8.508, 5.871, 17.428], [4.981, 2.862, 15.82], [10.07, 3.436, 16.117], [9.913, 5.666, 18.52], [3.422, 5.427, 17.807], [1.871, 4.555, 12.637], [1.678, 6.323, 14.33], [4.809, 7.635, 15.63], [1.69, 0.691, 16.212], [8.89, 2.088, 16.202], [6.956, 9.25, 14.065]]}, "structure_after_r2SCAN": {"cell_angstrom": [10.5, 10.5, 29.0], "elements": "O Si Si Si O O O Si O O O O O O O Si O O Si Si O O Si O O Si O O Si O Si O Si O Si O O O Si O O O O O Si Si O O O Si O O O O Si O O Si O O O O O Si O Si O Si Si Si O O O O O Hf O Hf O O Hf Hf Hf Hf Hf O O O Hf O O O O Hf O Hf O O O O O O O O O O O O O Hf O Hf Hf O Hf Hf O O O O Hf Hf O O O Hf O O Hf O Hf Hf Hf O O O Hf O O O O Hf O O Al O Lu O Al Lu Lu O O Al O Al O O O Lu O O O O", "tags": "11101010011010101100010010001110100001111110111101101010100001010011101011112111111121212122222122121222122212212221111121112221112222112212212111111111111111111111", "positions_angstrom": [[10.17, 6.844, 11.025], [5.689, 9.626, 10.172], [2.811, 8.577, 11.094], [6.634, 8.382, 7.622], [4.239, 8.861, 10.356], [3.826, 2.789, 8.937], [5.304, 0.621, 9.682], [9.465, 2.589, 8.39], [0.504, 2.255, 7.926], [6.11, 6.263, 13.546], [1.594, 8.41, 10.029], [0.215, 10.23, 7.884], [6.425, 9.625, 11.572], [9.564, 5.928, 6.203], [2.412, 9.954, 12.031], [0.152, 10.073, 6.248], [10.05, 3.517, 12.387], [7.539, 4.034, 13.706], [8.408, 1.641, 5.953], [4.251, 2.934, 7.398], [5.741, 6.997, 7.624], [3.595, 1.758, 11.309], [5.97, 5.375, 7.545], [7.142, 5.053, 6.482], [8.67, 6.453, 13.068], [5.689, 0.572, 6.216], [8.088, 7.968, 7.079], [10.138, 7.206, 8.513], [2.186, 1.011, 11.49], [2.905, 7.213, 11.998], [7.418, 5.487, 12.973], [8.391, 1.663, 7.588], [4.652, 2.004, 10.113], [6.766, 9.087, 9.065], [2.854, 0.858, 6.261], [1.548, 0.157, 5.589], [4.211, 0.313, 5.546], [1.353, 0.946, 10.123], [0.661, 7.046, 9.765], [8.084, 0.89, 12.602], [7.116, 5.029, 11.429], [8.985, 8.949, 11.996], [3.872, 5.468, 14.82], [4.683, 4.481, 7.098], [9.696, 7.551, 12.395], [5.863, 4.588, 10.473], [4.438, 5.176, 10.808], [9.192, 2.325, 9.923], [3.076, 2.492, 6.336], [9.788, 8.866, 16.51], [5.864, 2.944, 10.712], [6.43, 4.784, 8.981], [1.734, 5.839, 9.782], [9.149, 4.119, 7.994], [0.986, 3.46, 13.012], [2.651, 0.53, 7.871], [8.94, 4.718, 16.129], [9.586, 7.378, 6.98], [9.504, 0.503, 5.555], [8.792, 3.213, 5.555], [6.974, 1.133, 5.365], [3.474, 8.349, 17.474], [6.045, 9.573, 6.71], [3.913, 8.872, 15.956], [5.433, 1.809, 7.252], [8.686, 4.574, 6.5], [1.505, 1.796, 12.781], [7.722, 9.83, 12.551], [5.288, 6.274, 14.901], [1.196, 0.878, 8.505], [8.928, 7.536, 16.259], [10.424, 8.464, 6.082], [8.915, 3.231, 19.534], [0.818, 3.416, 17.45], [1.965, 2.886, 19.729], [7.393, 3.268, 15.59], [10.64, 1.553, 21.601], [3.665, 4.238, 19.291], [5.324, 8.282, 19.709], [5.351, 5.45, 19.596], [5.252, 1.528, 17.148], [10.827, 4.173, 19.257], [10.445, 9.788, 19.346], [7.288, 9.336, 19.269], [7.14, 5.332, 22.99], [1.976, 5.398, 19.402], [5.392, 9.284, 23.354], [5.346, 2.933, 19.755], [5.392, 7.916, 21.884], [5.976, 5.48, 16.168], [3.636, 4.082, 21.404], [7.14, 6.8, 21.595], [10.644, 4.082, 21.407], [10.64, 5.331, 22.993], [3.638, 1.553, 21.599], [8.509, 1.389, 17.829], [5.387, 4.035, 23.355], [1.893, 9.281, 23.356], [4.8, 10.231, 16.012], [10.639, 6.801, 21.6], [6.565, 0.525, 18.378], [1.892, 4.034, 23.367], [1.889, 1.224, 23.416], [8.89, 1.227, 23.415], [1.808, 10.613, 19.48], [8.886, 6.479, 23.414], [7.147, 4.08, 21.407], [5.391, 1.225, 23.408], [3.666, 3.104, 17.505], [5.391, 2.666, 21.883], [7.148, 9.329, 21.401], [1.941, 1.56, 17.88], [1.89, 7.916, 21.881], [1.889, 6.477, 23.414], [8.891, 7.918, 21.882], [1.678, 6.828, 17.939], [7.032, 1.211, 15.981], [7.469, 5.829, 18.304], [10.501, 0.995, 18.104], [1.973, 8.077, 19.717], [10.64, 10.578, 22.987], [3.447, 9.438, 19.325], [8.724, 0.334, 19.684], [3.851, 0.627, 18.309], [3.642, 6.802, 21.599], [7.142, 10.581, 22.986], [10.642, 9.33, 21.4], [8.679, 9.834, 17.311], [6.988, 4.132, 19.354], [8.935, 8.249, 19.75], [1.889, 2.668, 21.89], [8.892, 2.67, 21.888], [3.639, 10.577, 22.986], [8.895, 4.036, 23.365], [6.63, 8.316, 17.602], [7.003, 3.039, 17.663], [3.639, 5.33, 22.991], [7.144, 1.552, 21.596], [2.742, 8.695, 14.876], [5.392, 6.478, 23.417], [8.894, 9.284, 23.357], [5.577, 6.731, 18.064], [3.639, 9.329, 21.399], [1.397, 6.345, 16.112], [4.243, 4.366, 16.263], [10.219, 9.694, 15.244], [1.428, 10.334, 14.38], [0.96, 3.768, 14.61], [2.783, 5.587, 11.142], [6.933, 9.556, 15.831], [8.286, 2.709, 11.69], [0.445, 7.765, 13.376], [0.454, 8.608, 17.644], [8.875, 6.092, 17.218], [5.288, 3.042, 15.634], [10.376, 3.633, 15.971], [10.265, 5.891, 18.322], [3.793, 5.638, 17.585], [2.026, 4.624, 12.46], [1.922, 6.496, 14.115], [5.092, 7.785, 15.482], [2.075, 0.889, 16.048], [9.207, 2.299, 16.047], [7.282, 9.154, 13.922]]}, "run_times": ["melt and quench of 2 cells with the learned potential PET-MAD, 64 runs (164 atoms): 1,995 to 9,779 s each on 4 vCPUs (AMD EPYC, Intel Xeon).", "r²SCAN relaxation, 128 runs (164 atoms): 112 to 1,323 s each on 16 vCPUs (AMD EPYC, Intel Xeon).", "HSE06 single point, 4 runs (164 atoms): 465 to 847 s each on 16 vCPUs (AMD EPYC, Intel Xeon)."]}